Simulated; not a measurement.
{"formula": "SmFe2Ga8", "space_group": "Pbam", "property": "magnetic ground state among collinear orders", "method": {"name": "r²SCAN", "program": "our DFT code", "known_error": "On metals of V to Ni other than oxides and halides in our tests, it told rightly whether a magnet has a net moment or is an antiferromagnet in 82 of 96, made strong magnets' net moments 14% too large on average, and gave moments to 13 of 22 that have no magnetic order. Its competing phases and elements may have used any of our builds. Put on one zero, their energies agreed within 0.13 meV per atom in nine of ten, but about one magnetic run in fifty ended in another state."}, "notes": ["The moments are spins alone, and a site's is that within a sphere whose radius is about 0.4 of its atom's shortest bond.", "A label such as Fe1 counts that element's sites, in the structure's order.", "Sm is calculated as trivalent, with its 4f electrons held in the core, so their moment and levels are left out. Its PAW file is pslibrary's, regenerated with an added f projector that was set by agreement with VASP.", "r²SCAN puts the magnetic metals Cr, Fe and Co too low in energy beside many of their compounds, so one that has been made can seem unstable, most of all where that element is among its competing phases.", "Plain r²SCAN's moments in the antiferromagnetic metals that we tested were about right where the measured ones are large, but 1 to 2 μB too high where those are about 2 μB or less. Plain r²SCAN also gives moments, small or large, to many metals that have no magnetic order."], "caution": "Some of these results are doubtful; see the notes after them.", "structure": {"cell": {"a": 12.365, "b": 14.277, "c": 4.044}, "sites": [["Sm", "4g", 0.1542, 0.1805, 0], ["Fe", "4g", 0.0316, 0.5873, 0], ["Fe", "4g", 0.1496, 0.9013, 0], ["Ga", "2a", 0, 0, 0], ["Ga", "2d", 0, 0.5, 0.5], ["Ga", "4g", 0.0987, 0.743, 0], ["Ga", "4g", 0.1677, 0.4527, 0], ["Ga", "4h", 0.0242, 0.8663, 0.5], ["Ga", "4h", 0.0498, 0.3184, 0.5], ["Ga", "4h", 0.1654, 0.621, 0.5], ["Ga", "4h", 0.1694, 0.0085, 0.5], ["Ga", "4h", 0.2375, 0.8245, 0.5]], "relaxed_in": "r²SCAN", "starting_structure": "a calculated one from the Materials Project"}, "values": {"magnetic_order_without_4f_moments": "antiferromagnetic", "kind_of_order_is_decided_in_this_method": true, "net_moment_without_4f_moments_μB_per_formula_unit": 0.0, "site_moments_without_4f_moments_μB": {"Sm": [0.06, -0.06], "Fe1": [2.0, -2.0], "Fe2": [1.35, -1.35], "Ga4": [0.04, -0.04]}, "list_of_orders": [{"order": "the ground state's order (spins opposed in none of the Fe1–Fe1 pairs at 2.59 Å, all at 4.04 Å, none of the Fe1–Fe2 pairs at 4.70 Å and none at 4.73 Å)", "energy_meV_per_magnetic_atom": -62}, {"order": "spins opposed in none of the Fe1–Fe1 pairs at 2.59 Å, all at 4.04 Å, none of the Fe1–Fe2 pairs at 4.70 Å and half at 4.73 Å", "energy_meV_per_magnetic_atom": -34}, {"order": "spins opposed in none of the Fe1–Fe1 pairs at 2.59 Å, all at 4.04 Å, none of the Fe1–Fe2 pairs at 4.70 Å and all at 4.73 Å (0.2 to 1.9 μB on Fe)", "energy_meV_per_magnetic_atom": -14.8}, {"order": "parallel spins on Fe1 with Fe2 opposed (0.6 to 1.8 μB on Fe)", "energy_meV_per_magnetic_atom": 0}, {"order": "spins opposed in all of the Fe1–Fe1 pairs at 2.59 Å, all at 4.04 Å, none of the Fe1–Fe2 pairs at 4.70 Å and half at 4.73 Å (0.5 to 1.9 μB on Fe)", "energy_meV_per_magnetic_atom": 34}]}, "ground_state": {"method": "r²SCAN", "program": "our DFT code", "energy_above_hull_meV_per_atom": 24}, "notes_on_the_results": {"notes": ["By their coarse meshes of k-points, the list's energies can be several meV off.", "Spins are parallel out to 2.61 Å, and opposed in all of the Fe1–Fe1 pairs at 4.04 Å and in all of the Fe2–Fe2 pairs at 4.04 Å. The spins form alternating (001) layers, 4.0 Å apart.", "This is the lowest state found from 53 collinear starts. The list's distances and energies, per Fe, are from rougher runs with fewer k-points, on the structure relaxed from parallel spins. With the two compared states relaxed and with the full k-points, this state lies 64 meV per Fe below the state whose large Fe spins are parallel. The list leaves out further states, from −8.7 up."]}}